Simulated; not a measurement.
{"formula": "MnFe2O4", "space_group": "Fd-3m", "property": "quasiparticle band gap", "method": {"name": "G₀W₀ from HSE06, without phonons or spin–orbit coupling, but for the values that name the coupling", "program": "VASP 6.6.1", "known_error": "In our tests on 15 magnetic insulators of 3d metals, G₀W₀ from HSE06 was within 0.45 eV of the measured gap, mostly an optical one, in five of divalent manganese, and 0.8 to 1.8 eV too wide in the others, but in one more, which r²SCAN leaves nearly without a gap, it was 1.1 eV too narrow."}, "notes": ["VASP gives the quasiparticle levels, in the ground state's magnetic order, and our own scripts extrapolate them in k-points and basis and interpolate them between k-points.", "The remaining notes are on the crystal's structure and ground state.", "r²SCAN+U can choose the wrong magnetic order, or give one to a crystal that really has none."], "structure": {"origin_choice": 2, "cell": {"a": 8.533}, "sites": [["Mn", "8a", 0.125, 0.125, 0.125], ["Fe", "16d", 0.5, 0.5, 0.5], ["O", "32e", 0.2613, 0.2613, 0.2613]], "relaxed_in": "r²SCAN+U (U = 1.7 eV on Mn and 2.5 eV on Fe)", "starting_structure": "a calculated one from the Materials Project"}, "values": {"band_gap_eV": 2.36, "gap_type": "direct", "valence_top_at": "Γ", "conduction_bottom_at": "Γ", "least_direct_gap_eV": 2.36, "numerical_error_eV": 0.12, "band_gap_with_spin_orbit_eV": 2.37, "band_gap_in_HSE06_eV": 1.62, "distance_between_the_two_spins'_valence_tops_eV": 1.06, "distance_between_the_two_spins'_conduction_bottoms_eV": 2.07, "quasiparticle_weight_at_valence_top": 0.75, "quasiparticle_weight_at_conduction_bottom": 0.72}, "measured": ["Measured on MnFe2O4 (Fd-3m): band gap 1.5 eV (nanostructure, 6 nm, diffuse reflectance).", "Measured on MnFe2O4 (Fd-3m): optical gap 1.5 eV (nanostructure, 6 nm, diffuse reflectance)."], "ground_state": {"method": "r²SCAN+U", "program": "our DFT code", "energy_above_hull_meV_per_atom": 0, "band_gap_eV": 1.03, "magnetic_order": "ferrimagnetic"}, "notes_on_the_results": {"notes": ["The d orbitals of Fe and Mn are filled as in the ground state, but neither HSE06 nor G₀W₀ has a U.", "Both edges belong to the minority spin.", "The valence top of the minority spin lies 1.06 eV above the other spin's, and the conduction bottom of the minority spin lies 2.07 eV below the other spin's. The two bottoms lie 2.32 eV apart in r²SCAN+U and 2.51 eV apart in HSE06.", "By their charge within the atoms' spheres, the states at the top are 46% Mn d and 41% O p, and those at the bottom 80% Fe d. Those at the other spin's bottom are 21% O s. At the other spin's bottom, most of the charge lies between the spheres. In these runs HSE06's own gap is 1.62 eV. The electrons' permittivity ε∞, in the RPA on HSE06's orbitals, is 4.6 on the finest mesh, and 4.9 on the one before. The quasiparticles' weights Z are 0.75 at the top and 0.72 at the bottom.", "Convergence: meshes of 4 and 32 k-points, with the screening and the empty bands cut off at 100 eV, put the two edge states 2.56 eV apart. Extrapolating the mesh changes that by 0.00 eV, and extrapolating the basis by −0.21 eV. These steps are numerical, and only their sum is G₀W₀'s gap. The basis's effect was found by G₀W₀ from r²SCAN+U on a coarse mesh, with cutoffs of up to 360 eV, and carried to these states by a fit on their orbitals. The gap's numerical error is about ±0.12 eV, mostly from the basis. The error of the conduction bottoms' distance is about ±0.12 eV.", "With spin–orbit coupling and the spins along c, the gap is 2.37 eV and the two spins' conduction bottoms lie 2.06 eV apart. The shifts are those of like states in self-consistent r²SCAN+U, at the edges' k-points and others near them in energy. That run has a U of 4 eV, starts from the collinear filling of the d orbitals, and tries no other."]}, "run_times": {"this_property": ["Our DFT code, r²SCAN+U single point with band energies (14 atoms, 6×6×6 k-mesh, bands at 2 k-points, spin-polarised): 13 s on 4 vCPUs (Intel Xeon 6975P-C)."]}}